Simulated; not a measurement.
{"formula": "Ca2Sn2AsP", "space_group": "P4mm", "property": "band gap", "method": {"name": "HSE06, without phonons or spin–orbit coupling, but for the values that name the coupling", "program": "dft", "known_error": "In our tests HSE06 closed several narrow gaps, of up to 0.3 eV, and an optical one of 0.75 eV. A zero can also be false where the real crystal has a lower symmetry."}, "values": {"band_gap_eV": 0.0, "band_gap_with_spin_orbit_eV": 0.0}, "structure": {"cell": {"a": 4.198, "c": 8.868}, "sites": [["Ca", "1a", 0, 0, 0], ["Ca", "1b", 0.5, 0.5, 0.3198], ["Sn", "1a", 0, 0, 0.619], ["Sn", "1b", 0.5, 0.5, 0.7156], ["As", "1a", 0, 0, 0.332], ["P", "1b", 0.5, 0.5, 0.9938]], "relaxed_in": "r²SCAN+rVV10", "starting_structure": "a calculated one from the Open Quantum Materials Database"}, "ground_state": {"method": "r²SCAN+rVV10", "program": "dft", "energy_above_hull_meV_per_atom": 2, "band_gap_eV": 0.0, "band_gap_with_spin_orbit_eV": 0.0, "magnetic_order": "none"}, "notes_on_the_results": {"notes": ["When HSE06 is made self-consistent with spin–orbit coupling, there is still no gap."]}, "run_times": {"this_property": ["HSE06 single point with band energies (6 atoms, 147 k-points, bands at 7 k-points): 37 s on 16 vCPUs (Intel Xeon).", "r²SCAN+SOC single point with band energies (6 atoms, 192 k-points, with a search for the band edges over many further k-points): 59 s on 16 vCPUs (Intel Xeon).", "HSE06+SOC single point with band energies (6 atoms, 147 k-points, bands at 3 k-points): 91 s on 16 vCPUs (AMD EPYC).", "r²SCAN single point, 2 runs (6 atoms): 11 s (64 k-points) and 31 s (576 k-points) on 4 vCPUs (Intel Xeon).", "r²SCAN single point with band energies (6 atoms, 294 k-points, bands at 144 k-points): 35 s on 4 vCPUs (Intel Xeon).", "Together these used 55 vCPU-minutes."]}}